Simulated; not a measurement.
{"formula": "CuAu5Zn4", "space_group": "P4/mmm", "property": "optical response and colour of a metal", "method": {"name": "r²SCAN", "program": "dft", "known_error": "In our tests on 21 metals, its reflectance near 633 nm missed the measured one by 4 percentage points in the median, but by 19 to 28 in copper, TiN and AuAl₂, and in an earlier test by 38 in VN."}, "notes": ["The spectrum is that of independent particles, without local fields or spin–orbit coupling. The free electrons' damping isn't calculated, but taken as 0.1 eV. The transitions between bands are smeared by 0.1 eV, and their lifetimes, which would smooth peaks and dips, are left out.", "A reflectance is a flat surface's at normal incidence, and the colour is that of its mirror reflection in daylight. They and ε are means over polarisations. The film is free-standing and has that mean ε, and the sunlight is AM1.5G. The sphere is far smaller than the wavelength, and a value for a range is a mean over photon energy. The dip is the lowest clear local minimum from 390 to 750 nm, and its place is only rough.", "r²SCAN puts the filled d bands of Au too high, so any transitions from them begin too low, in a true metal by some tenths of an eV.", "The lowest plasmon is taken as the first energy at which ε₁ rises through zero with an ε₂ under 2, or under 5 if that zero is sharp."], "structure": {"cell": {"a": 3.166, "c": 15.335}, "sites": [["Cu", "1a", 0, 0, 0], ["Au", "1d", 0.5, 0.5, 0.5], ["Au", "2h", 0.5, 0.5, 0.0967], ["Au", "2h", 0.5, 0.5, 0.2972], ["Zn", "2g", 0, 0, 0.1942], ["Zn", "2g", 0, 0, 0.3986]], "relaxed_in": "r²SCAN", "starting_structure": "a calculated one from the Alexandria database"}, "values": {"unscreened_plasma_energy_of_free_electrons_eV": 8.92, "least_unscreened_plasma_energy_over_polarisations_eV": 8.64, "polarisation_of_plasmon_and_onset": "none, as they are those of the mean ε", "lowest_plasmon_eV": null, "interband_onset_eV": null, "reflectance_percent": {"450 nm": 62, "550 nm": 66, "633 nm": 81, "650 nm": 84}, "permittivity_at_633_nm": {"ε1": -14, "ε2": 6.6}, "dip_in_reflectance": {"wavelength_nm": 480, "reflectance_percent": 61}, "interband_ε2": {"0.5 eV": 66, "0.75 eV": 30, "1 eV": 13, "1.25 eV": 5.8, "1.5 eV": 3.7, "2 eV": 6.1, "3 eV": 8.3, "5 eV": 4.0}, "plasmonic_quality_−ε1/ε2_at_633_nm": 2.1, "colour_CIELAB": {"L*": 86, "a*": 7, "b*": 5, "C*": 9}, "sunlight_absorbed_by_an_opaque_piece_percent": 17, "daylight_through_a_10_nm_film_percent": 37, "width_of_hyperbolic_range_eV": 0.0, "absorption_of_a_small_sphere_in_water_um2_per_um3": {"400 to 700 nm": 19, "700 to 1350 nm": 0.9}, "mean_interband_ε2_from_800_to_2500_nm": 19}, "ground_state": {"method": "r²SCAN", "program": "dft", "energy_above_hull_meV_per_atom": 9, "magnetic_order": "none"}, "notes_on_the_results": {"notes": ["The free electrons' plasma energy is 8.92 eV (9.1 across c and 8.6 along c). The mean ε₁ first rises through zero at 6.51 eV, but with an ε₂ of 3.6 that is too damped to count as a plasmon. With such a loss a zero counts only if its width is under a fifth of its energy, and this one's width is more than that energy. The mean ε has no plasmon up to 21 eV.", "Up to 8 eV, the mean ε₂ of the transitions between bands has a local peak of 11 at 2.7 eV. It is already over 1 at 0.3 eV, the lowest energy that is looked at, so no onset is given.", "At 633 nm, depending on the polarisation, it reflects 78% across c and 86% along c, a contrast of 8 points.", "The absorption of a small sphere of it in water has no strong, clear peak between 0.5 and 5 eV, but rises to 102 μm² per μm³ by 5 eV. The sphere's plasmon needs ε₁ near −3.5 and a small ε₂.", "From 6.41 eV to 6.50 eV, ε₁ is negative for one polarisation and positive for another. But to count as hyperbolic it has to be larger in size than ε₂ in both, and no such range is 0.05 eV wide. Within that stretch it comes nearest at 6.48 eV, where ε is −0.02 + 3.6i across c and 0.01 + 3.7i along c."]}, "run_times": {"this_property": ["r²SCAN single point with independent-particle optics (10 atoms, 392 k-points, 131 bands, k·p interpolation between the k-points): 89 s on 4 vCPUs (AMD EPYC)."]}}